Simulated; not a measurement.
{"series": "Exchange of Me in SiMeZ3 with HF, in the gas", "what_changes": "the ligand Z, which stays", "about": "These values are gathered from the members' own records, and the series may have further members that aren't given here. A pair of members is compared in the methods that have both. The methods disagree on it if two put it in opposite orders, each by more than any stated margin, and it's otherwise too close to tell if one is within that margin. Signs are counted likewise. A percentage is null where the mean size is within the margin. Agreement between methods doesn't show that they're right.", "quantities": [{"quantity": "the reaction's enthalpy at 298 K, in kJ/mol", "methods_and_checks": ["Single points, in Gaussian bases, on PBE0-D3(BJ) structures, with shared vibrational and spin–orbit terms. CCSD(T) is in a triple-zeta basis, with MP2's correction to quadruple zeta. A member may never have been made. The check that follows covers only the members that are marked as within it. On 30 measured exchange enthalpies (nearly all the mean, per ligand, of replacing all of a centre's halides, methyls or hydrides with HF or water), ωB97M-V is off by a mean of 5 kJ/mol (11%), and passes the marks that were set beforehand."], "members": [{"member": "SiH3Me (Z = H)", "note": "It's within the check.", "ωB97M-V": -126.8, "PBE0-D3(BJ)": -117.2, "r²SCAN-D4": -129.5, "ωB97M(2)": -127.7, "CCSD(T)": -129.3}, {"member": "SiMe4 (Z = Me)", "note": "It's within the check.", "ωB97M-V": -152.7, "PBE0-D3(BJ)": -143.6, "r²SCAN-D4": -157.8, "ωB97M(2)": -152.4, "CCSD(T)": -152.3}, {"member": "SiMeCl3 (Z = Cl)", "note": "It's within the check.", "ωB97M-V": -119.9, "PBE0-D3(BJ)": -110.2, "r²SCAN-D4": -126.1, "ωB97M(2)": -120.2, "CCSD(T)": -122.6}, {"member": "SiMe(NMe2)3 (Z = NMe2, dimethylamido)", "note": "It's within the check.", "ωB97M-V": -165.5, "PBE0-D3(BJ)": -157.2, "r²SCAN-D4": -172.5, "ωB97M(2)": -165.2, "CCSD(T)": -166.1}, {"member": "SiMe(OMe)3 (Z = OMe, methoxo)", "note": "It's within the check.", "ωB97M-V": -149.5, "PBE0-D3(BJ)": -141.5, "r²SCAN-D4": -155.5, "ωB97M(2)": -149.8, "CCSD(T)": -152.7}], "agreement": {"margin": 4.0, "all methods": {"on_each_member's_sign": {"agree": 5, "disagree": 0}, "on_each_pair's_order": {"agree": 8, "disagree": 0, "too_close_to_tell": 2}}, "PBE0-D3(BJ) against ωB97M-V": {"on_each_member's_sign": {"agree": 5, "disagree": 0}, "on_each_pair's_order": {"agree": 9, "disagree": 0, "too_close_to_tell": 1}, "mean_difference": 8.94, "mean_absolute_difference_as_percent_of_the_mean_size": 6.3, "mean_absolute_difference_in_changes_between_members_as_percent_of_their_mean_size": 4.0}, "r²SCAN-D4 against ωB97M-V": {"on_each_member's_sign": {"agree": 5, "disagree": 0}, "on_each_pair's_order": {"agree": 8, "disagree": 0, "too_close_to_tell": 2}, "mean_difference": -5.4, "mean_absolute_difference_as_percent_of_the_mean_size": 3.8, "mean_absolute_difference_in_changes_between_members_as_percent_of_their_mean_size": 8.3}, "ωB97M(2) against ωB97M-V": {"on_each_member's_sign": {"agree": 5, "disagree": 0}, "on_each_pair's_order": {"agree": 9, "disagree": 0, "too_close_to_tell": 1}, "mean_difference": -0.18, "mean_absolute_difference_as_percent_of_the_mean_size": 0.3, "mean_absolute_difference_in_changes_between_members_as_percent_of_their_mean_size": 2.6}, "CCSD(T) against ωB97M-V": {"on_each_member's_sign": {"agree": 5, "disagree": 0}, "on_each_pair's_order": {"agree": 9, "disagree": 0, "too_close_to_tell": 1}, "mean_difference": -1.72, "mean_absolute_difference_as_percent_of_the_mean_size": 1.3, "mean_absolute_difference_in_changes_between_members_as_percent_of_their_mean_size": 7.9}}}, {"quantity": "the saddle point's enthalpy over the separate reactants at 298 K, in kJ/mol", "methods_and_checks": ["Single points, in Gaussian bases, on PBE0-D3(BJ) structures, with shared vibrational and spin–orbit terms. CCSD(T) is in a triple-zeta basis, with MP2's correction to quadruple zeta. A member may never have been made. The check that follows covers only the members that are marked as within it. A check on 9 measured activation energies (of β-hydride elimination from alkyls of B, Al and Ga, and of the decay of SiH4, Si2H6 and GeH4) missed its marks, as only 5 gave a saddle in PBE0. With ωB97M-V added for such saddles, 9 of the same cases give one, and ωB97M-V is off by a mean of 10 kJ/mol (6.3%), and most on Si2H6, whose saddle lies under its products. Its changes between like molecules are 83% off, and too few are clear for a verdict. Any complex of the two reactants isn't calculated here. Where a Lewis acid meets a base such as NH3 or H2O, the barrier from their complex can be higher by 100 kJ/mol or more."], "members": [{"member": "SiH3Me (Z = H)", "ωB97M-V": 144.8, "PBE0-D3(BJ)": 138.7, "r²SCAN-D4": 129.4, "ωB97M(2)": 153.2, "CCSD(T)": 158.2}, {"member": "SiMe4 (Z = Me)", "ωB97M-V": 141.2, "PBE0-D3(BJ)": 138.3, "r²SCAN-D4": 126.3, "ωB97M(2)": 149.5, "CCSD(T)": 155.3}, {"member": "SiMeCl3 (Z = Cl)", "ωB97M-V": 165.6, "PBE0-D3(BJ)": 160.3, "r²SCAN-D4": 149.5, "ωB97M(2)": 175.0, "CCSD(T)": 179.9}, {"member": "SiMe(NMe2)3 (Z = NMe2, dimethylamido)", "ωB97M-V": 143.8, "PBE0-D3(BJ)": 142.3, "r²SCAN-D4": 126.9, "ωB97M(2)": 151.1, "CCSD(T)": 156.4}, {"member": "SiMe(OMe)3 (Z = OMe, methoxo)", "ωB97M-V": 131.4, "PBE0-D3(BJ)": 128.3, "r²SCAN-D4": 114.4, "ωB97M(2)": 139.5, "CCSD(T)": 144.0}], "agreement": {"margin": 4.0, "all methods": {"on_each_member's_sign": {"agree": 5, "disagree": 0}, "on_each_pair's_order": {"agree": 7, "disagree": 0, "too_close_to_tell": 3}}, "PBE0-D3(BJ) against ωB97M-V": {"on_each_member's_sign": {"agree": 5, "disagree": 0}, "on_each_pair's_order": {"agree": 7, "disagree": 0, "too_close_to_tell": 3}, "mean_difference": -3.78, "mean_absolute_difference_as_percent_of_the_mean_size": 2.6, "mean_absolute_difference_in_changes_between_members_as_percent_of_their_mean_size": 16.1}, "r²SCAN-D4 against ωB97M-V": {"on_each_member's_sign": {"agree": 5, "disagree": 0}, "on_each_pair's_order": {"agree": 7, "disagree": 0, "too_close_to_tell": 3}, "mean_difference": -16.1, "mean_absolute_difference_as_percent_of_the_mean_size": 11.0, "mean_absolute_difference_in_changes_between_members_as_percent_of_their_mean_size": 7.9}, "ωB97M(2) against ωB97M-V": {"on_each_member's_sign": {"agree": 5, "disagree": 0}, "on_each_pair's_order": {"agree": 7, "disagree": 0, "too_close_to_tell": 3}, "mean_difference": 8.3, "mean_absolute_difference_as_percent_of_the_mean_size": 5.7, "mean_absolute_difference_in_changes_between_members_as_percent_of_their_mean_size": 6.3}, "CCSD(T) against ωB97M-V": {"on_each_member's_sign": {"agree": 5, "disagree": 0}, "on_each_pair's_order": {"agree": 7, "disagree": 0, "too_close_to_tell": 3}, "mean_difference": 13.4, "mean_absolute_difference_as_percent_of_the_mean_size": 9.2, "mean_absolute_difference_in_changes_between_members_as_percent_of_their_mean_size": 6.8}}}]}